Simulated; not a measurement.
{"formula": "Mg3MoO6", "space_group": "R-3", "property": "relaxed structure and formation energy", "method": {"name": "r²SCAN", "program": "dft", "known_error": "On oxides and halides in our tests, it missed measured formation enthalpies by 0.07 eV per atom and volumes by 1% on average. Its competing phases and elements may have used one too. Put on one zero, their energies agreed within 0.13 meV per atom in nine of ten, but about one magnetic run in fifty ended in another state."}, "notes": ["A learned potential took the relaxation's first steps, and DFT finished it. No distortion of lower symmetry was looked for, except any that an order of spins or orbitals brings, so the crystal may be unstable against one.", "The hull is built from a list of measured and predicted phases of these elements, in the same method. Most of those were relaxed by a learned potential and then loosely by DFT, which in a few left the potential's cell as it was.", "In our tests the cohesive energies of 22 transition metals missed by 0.4 eV per atom on average, and a compound carries its elements' errors in proportion.", "A label such as Mo1 counts that element's sites, in the structure's order.", "The formation energy is relative to hcp Mg, bcc Mo and O₂ molecules.", "The gap in r²SCAN is typically 20 to 30% too narrow, by our tests."], "structure": {"cell": {"a": 8.607, "c": 10.115}, "sites": [["Mg", "18f", 0.0429, 0.2701, 0.2063], ["Mo", "3a", 0, 0, 0], ["Mo", "3b", 0, 0, 0.5], ["O", "18f", 0.0214, 0.1865, 0.8861], ["O", "18f", 0.0241, 0.1975, 0.3971]], "relaxed_in": "r²SCAN", "before_relaxation": {"source": "a calculated one from the Alexandria database", "space_group": "R-3", "cell": {"a": 8.718, "c": 10.278}, "sites": [["Mg", "18f", 0.0422, 0.2693, 0.2071], ["Mo", "3a", 0, 0, 0], ["Mo", "3b", 0, 0, 0.5], ["O", "18f", 0.0213, 0.1868, 0.8855], ["O", "18f", 0.0252, 0.1988, 0.3973]]}}, "values": {"formation_energy_eV_per_atom": -2.623, "energy_above_hull_meV_per_atom": 61, "cohesive_energy_eV_per_atom": 5.4, "band_gap_eV": 2.81, "gap_is_direct": false, "least_direct_gap_eV": 2.92, "density_g_per_cm3": 4.07, "volume_Å3_per_atom": 10.82, "magnetic_order": "none", "dimensions_of_bonding": 3, "is_polar": false, "nearest_neighbours_Å": {"Mo–O": 1.91, "Mg–O": 2.01}, "neighbours": {"Mg": "6 O at 2.01 to 2.21 Å", "Mo1": "6 O at 1.91 Å [MoO₆ octahedron]", "Mo2": "6 O at 1.91 Å [MoO₆ octahedron, angles 87 to 93°]", "O1": "1 Mo at 1.91 Å and 3 Mg (1 at 2.03, 1 at 2.08 and 1 at 2.20 Å)", "O2": "1 Mo at 1.91 Å and 3 Mg (1 at 2.01, 1 at 2.16 and 1 at 2.21 Å)"}, "shortest_distances_of_other_pairs_Å": {"Mg–Mo": 3.01, "Mg–Mg": 3.16}, "lowest_mixture_of_other_formulas": [{"formula": "MgMoO4", "space_group": "C2/m", "share_of_atoms": 0.6, "formation_energy_eV_per_atom": -2.492, "structure_is_from": "the Materials Project"}, {"formula": "MgO", "space_group": "Fm-3m", "share_of_atoms": 0.4, "formation_energy_eV_per_atom": -2.973, "structure_is_from": "the Materials Project"}], "energy_above_that_mixture_meV_per_atom": 61}, "notes_on_the_results": {"notes": ["Through its 6 O, Mg shares edges with 4 Mg and 2 Mo, and corners with 4 Mg (Mg–O–Mg 119 to 122°) and 2 Mo. Through its 6 O, each Mo shares edges with 6 Mg, and corners with 6 Mg.", "Another structure of this formula, one from Alexandria in space group R3, lies 17 meV per atom below the crystal. That structure has a formation energy of −2.640 eV per atom and 10.5 Å³ per atom, and is listed with 10 atoms in its primitive cell. On its own mesh of k-points, that structure's gap is 2.9 eV in r²SCAN.", "No moments survive from a start with parallel spins.", "The band gap is indirect, from the zone-boundary point k = (0, 1, 0.5) to the zone-boundary point k = (0.5, 0.5, 0). The least direct gap lies at a point near k = (0, 0, 1.1). Here k is in the reciprocal axes of the conventional cell."]}, "run_times": {"relaxation_and_ground_state": ["The learned potential PET-MAD, first guess at the structure, which DFT may not use (20 atoms): 11 s on 4 vCPUs (AMD EPYC).", "r²SCAN single point (20 atoms, 54 k-points, spin-polarised): 12 s on 4 vCPUs (AMD EPYC).", "r²SCAN single point (20 atoms, 196 k-points): 6 s on 16 vCPUs (AMD EPYC).", "r²SCAN relaxation (20 atoms, 54 k-points, 4 steps): 4 s on 16 vCPUs (AMD EPYC).", "r²SCAN single point with band energies, 2 runs (20 atoms, 54 k-points): 6 s (bands at 63 k-points) and 7 s (bands at 47 k-points) on 16 vCPUs (AMD EPYC).", "Together these used 7.7 vCPU-minutes."]}}